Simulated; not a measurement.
{"formula": "Ba6IrAg3", "space_group": "P2_1/c", "property": "orbital make-up of the electronic states", "method": {"name": "r²SCAN, with Löwdin's projections of the states", "program": "our DFT code", "known_error": "In our tests on 61 crystals, our DFT code and VASP agreed within 0.05 eV on a centre and 1 point on a share nine times in ten, but another choice of orbitals often changes a share by 10 to 60% of itself, and typically moves a centre by 0.1 eV, or by 0.3 for an early metal's d and 0.7 for a metal's p."}, "notes": ["Our DFT code projects the states on free atoms' orbitals, made orthogonal by Löwdin's method, and our own script averages over energy, so counts and shares are approximate.", "A shell's centre is the mean energy of the middle 80% of its filled states, over all its element's atoms, and its marks are the means around their 10% and 90% points. Its count includes its share of the bonds, so a formally empty shell has one too.", "Energies are from the Fermi level, and states are counted down to −12 eV, or −17 for Ba 5p. A shell may have gaps between its marks, so its centre is a mean and needn't be a level. Weight in a distant band can pull a mark far out, and the centre too.", "Densities of states are of both spins, and are converged to about 5%, except beside narrow peaks and in dips. Those at the Fermi level are averaged over about 0.1 eV, so beside a steep edge they take in its tail.", "The rest of the states lies in shells that aren't named, such as most elements' outer s, or in no orbital, as between the atoms. Most metals' empty p shells aren't projected on, so their neighbours' counts and shares take in part of that weight.", "The empty d shell of Ba is projected on for the shares, and not for the counts.", "The d shell of Ba is wide enough to take in part of the neighbours' states, so its weight at the Fermi level can be too high.", "These states are calculated without spin–orbit coupling, which would split Ba 5p and Ir 5d."], "structure": {"cell": {"a": 8.019, "b": 8.847, "c": 13.987, "beta": 122.39}, "sites": [["Ba", "4e", 0.0953, 0.0468, 0.2381], ["Ba", "4e", 0.2305, 0.6999, 0.071], ["Ba", "4e", 0.3709, 0.1691, 0.0609], ["Ir", "2a", 0, 0, 0], ["Ag", "2d", 0.5, 0, 0.5], ["Ag", "4e", 0.3073, 0.1065, 0.7589]], "relaxed_in": "r²SCAN", "starting_structure": "a calculated one from the Alexandria database"}, "values": {"filled_shells": {"Ba 5p": {"electrons_per_atom": 6.0, "centre_eV": -14.25, "lower_mark_eV": -14.5, "upper_mark_eV": -14.1}, "Ir 5d": {"electrons_per_atom": 8.9, "centre_eV": -1.99, "lower_mark_eV": -2.2, "upper_mark_eV": -1.7}, "Ag 4d": {"electrons_per_atom": 9.9, "centre_eV": -4.86, "lower_mark_eV": -5.1, "upper_mark_eV": -4.7}}, "states_at_the_fermi_level_per_eV_per_atom": 0.61, "mean_states_per_eV_per_atom_in_ranges_from_the_fermi_level": {"−1.5 to 0 eV": 0.4, "−0.3 to 0 eV": 0.65, "0 to 0.3 eV": 0.66, "0 to 1.5 eV": 1.19}, "shares_at_the_fermi_level_percent": {"Ba 5d": 62, "Ir 5d": 2, "Ag 4d": 1, "the rest": 35}, "states_at_the_fermi_level_per_eV_per_atom_of_its_element": {"Ba 5d": 0.63, "Ir 5d": 0.12, "Ag 4d": 0.014}}, "ground_state": {"method": "r²SCAN", "program": "our DFT code", "energy_above_hull_meV_per_atom": 38, "magnetic_order": "none"}, "notes_on_the_results": {"notes": ["Within 1.5 eV of the Fermi level the density of states, per eV and atom and averaged over about 0.1 eV, is highest (1.61) at +1.45 eV. Unaveraged, it is under 0.002, as in a gap or a very light band, from about −1.52 to −1.02 eV."]}, "run_times": {"this_property": ["Our DFT code, r²SCAN single point with density of states, 2 runs (20 atoms, 60 k-points, 384-point k-mesh for the density of states): 4.5 to 5.8 min each on 16 vCPUs (Intel Xeon).", "Of these, the runs added for the analysis of the shells (methods run: r²SCAN) used 92 vCPU-minutes.", "Of these, the runs added for the analysis of the Fermi level (methods run: r²SCAN) used 73 vCPU-minutes.", "A calculation may also rest on runs that weren't added for it."]}}